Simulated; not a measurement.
{"formula": "Rb6CrF12", "space_group": "P-1", "property": "effective masses", "method": {"name": "r²SCAN without spin–orbit coupling or phonons, as the bare bands' conductivity masses, averaged over each edge's carriers at 300 K", "program": "The DFT code and BoltzTraP2 26.3.1"}, "notes": ["A carrier's mass is the harmonic mean over directions.", "The distance to the next band is the least at one k-point, among the states within 0.1 eV of the edge.", "A density-of-states mass is that of one band with both spins which would hold as many carriers.", "The moments are held in their order, which a real crystal may have lost at 300 K. Another order, even of nearly the same energy, can halve or double a heavy mass.", "Values are capped at 50 mₑ. A heavier mass is only rough, and the interpolation's noise can make it far too light.", "Coordinates of k are in the reciprocal axes of the conventional cell.", "The remaining notes are on the crystal's structure and ground state.", "r²SCAN can choose the wrong magnetic order, or give one to a crystal that really has none."], "caution": "Some of these results are doubtful; see the notes after them.", "values": {"electron_mass_mₑ": "over 50", "electron_masses_by_direction_mₑ": {"at 10° from the normal to the bc plane": 32, "at 3° from [011]": "over 50", "at 10° from [01−1]": "over 50"}, "electron_density_of_states_mass_mₑ": 11, "effective_density_of_conduction_states_at_300_K_per_cm3": 9.3e+20, "conduction_bottom_at": "zone-boundary point k = (0.5, −0.5, 0)", "distance_to_the_next_conduction_band_of_its_spin_eV": 0.05, "distance_to_the_conduction_bottom_of_the_other_spin_eV": 1.38, "hole_mass_mₑ": "over 50", "hole_masses_by_direction_mₑ": {"at 14° from [111]": "over 50", "at 19° from [1−10]": "over 50", "at 10° from [11−1]": "over 50"}, "hole_density_of_states_mass_mₑ": 24, "effective_density_of_valence_states_at_300_K_per_cm3": 2.9e+21, "valence_top_at": "zone-boundary point k = (0, 0, 0.5)", "distance_to_the_next_valence_band_of_its_spin_eV": 0.0, "distance_to_the_valence_top_of_the_other_spin_eV": 0.15}, "structure": {"cell": {"a": 7.305, "b": 7.458, "c": 7.618, "alpha": 93.12, "beta": 107.08, "gamma": 98.99}, "sites": [["Rb", "2i", 0.1685, 0.6363, 0.2608], ["Rb", "2i", 0.2297, 0.1981, 0.521], ["Rb", "2i", 0.4629, 0.7355, 0.8825], ["Cr", "1a", 0, 0, 0], ["F", "2i", 0.0252, 0.0632, 0.773], ["F", "2i", 0.0916, 0.5897, 0.5979], ["F", "2i", 0.1082, 0.2332, 0.1014], ["F", "2i", 0.2391, 0.939, 0.0582], ["F", "2i", 0.4301, 0.8988, 0.5464], ["F", "2i", 0.4963, 0.5968, 0.2084]], "relaxed_in": "r²SCAN", "starting_structure": "a calculated one from the Alexandria database"}, "ground_state": {"method": "r²SCAN", "program": "dft", "energy_above_hull_meV_per_atom": 42, "magnetic_order": "ferrimagnetic", "kind_of_order_is_decided_in_this_method": false}, "notes_on_the_results": {"notes": ["Electrons, whose edge lies at the zone-boundary point k = (0.5, −0.5, 0): 31.9 mₑ at 10° from the normal to the bc plane, 68 at 3° from [011] and 520 at 10° from [01−1], with a harmonic mean of 62. Their density-of-states mass, that of one band with both spins which would hold as many carriers as all their valleys do, is 11.1 mₑ. At the edge's own wavevector, the next band of its spin lies 0.12 eV higher. Among the states within 0.1 eV of the edge, that vertical distance falls to about 0.05 eV. The other spin's edge lies about 1.38 eV higher.", "The valence band comes within 0.02 eV of its top at the zone-boundary point k = (0.5, −0.5, 0) too.", "Holes, whose edge lies at the zone-boundary point k = (0, 0, 0.5): 160 mₑ at 14° from [111], 260 at 19° from [1−10] and 730 at 10° from [11−1], with a harmonic mean of 260. Their band comes within 0.02 eV of that edge at the zone-boundary point k = (0.5, −0.5, 0), where the gap counts as direct. Their density-of-states mass, that of one band with both spins which would hold as many carriers as all their valleys do, is 23.7 mₑ. At the edge's own wavevector, the next band of its spin lies 0.05 eV lower. Among the states within 0.1 eV of the edge, that vertical distance falls to zero. The other spin's edge lies about 0.15 eV lower.", "The gap of these bands, 0.87 eV, is well under HSE06's, 2.69, but HSE06 can overstate the gaps of such compounds, so either may be the nearer.", "The remaining notes are on the crystal's structure and ground state.", "The crystal's relaxation began in space group R-3 with 19 atoms in the primitive cell, and didn't keep that symmetry.", "The magnetic order is undecided, since the lowest states are too close to rank with confidence.", "Without a U, the gap in r²SCAN of a compound with moments on an open d shell can be several times too narrow."], "on_the_method": {"known_error": "We have no test on magnets or on bands as narrow as its electrons' and holes', whose masses depend strongly on the functional, and whose real carriers often hop as small polarons."}}, "run_times": {"this_property": ["r²SCAN single point with band energies (19 atoms, 120 k-points, bands at 74 k-points, spin-polarised): 2.3 min on 4 vCPUs (Intel Xeon).", "r²SCAN single point with band energies, 3 runs (19 atoms, 120 k-points, spin-polarised): from 64 s (bands at 165 k-points) to 3.0 min (bands at 320 k-points) on 16 vCPUs (Intel Xeon), summing to 7.0 min.", "BoltzTraP2, band interpolation and Boltzmann transport (19 atoms, 17 bands, 199 irreducible k-points): 5 s on 4 vCPUs (AMD EPYC).", "Together these used 2.0 vCPU-hours."]}}